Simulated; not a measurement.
{"formula": "C8H8N18O8", "space_group": "P-1", "property": "Bader charges", "method": {"name": "r²SCAN+rVV10, with Bader's analysis of the density", "program": "our DFT code", "known_error": "In our tests on over 100 crystals, our DFT code's and VASP's mean charges of an element differed by 0.01 e in the median, and by about 0.3 e at most, in perchlorates, where our DFT code's match a calculation with all the electrons."}, "notes": ["Sites are numbered by element in the order of the structure's list, and are given only where an element's atoms differ by 0.05 e or more.", "A Bader charge is not an oxidation state: in a salt it's usually smaller, and in an alloy it also counts how the atoms share the space.", "Our own script averages the atoms' charges, and gives any maximum of the density on a bond between two like atoms of a non-metal or metalloid to those atoms."], "caution": "The crystal's structure or ground state is in some doubt; see the notes after the results.", "values": {"mean_charges_e": {"C": 1.44, "H": 0.52, "O": -0.47, "N": -0.66}, "charges_of_unlike_sites_e": {"C1": 1.12, "C2": 1.47, "C3": 1.67, "C4": 1.48, "H1": 0.51, "H2": 0.49, "H3": 0.56, "H4": 0.54, "N1": -0.58, "N2": -0.81, "N3": -1.22, "N4": -1.3, "N5": -1.22, "N6": 0.37, "N7": 0.36, "N8": -0.83, "N9": -0.73}, "mean_basin_volumes_Å3": {"C": 5.6, "H": 2.6, "O": 16.0, "N": 12.1}}, "structure": {"cell": {"a": 7.411, "b": 7.641, "c": 7.954, "alpha": 75.36, "beta": 76, "gamma": 74.8}, "sites": [["C", "2i", 0.0117, 0.4642, 0.4218], ["C", "2i", 0.1117, 0.3268, 0.2147], ["C", "2i", 0.2656, 0.9012, 0.5749], ["C", "2i", 0.3593, 0.7671, 0.3618], ["H", "2i", 0.0276, 0.0595, 0.6844], ["H", "2i", 0.2103, 0.9922, 0.8058], ["H", "2i", 0.2635, 0.4226, 0.6496], ["H", "2i", 0.4656, 0.2171, 0.3364], ["O", "2i", 0.1781, 0.1828, 0.9813], ["O", "2i", 0.2256, 0.761, 0.1346], ["O", "2i", 0.399, 0.1421, 0.1328], ["O", "2i", 0.5037, 0.5819, 0.1625], ["N", "2i", 0.0646, 0.5916, 0.8073], ["N", "2i", 0.1264, 0.5029, 0.6735], ["N", "2i", 0.1673, 0.3554, 0.3517], ["N", "2i", 0.167, 1.0058, 0.6913], ["N", "2i", 0.2068, 0.8808, 0.4352], ["N", "2i", 0.2381, 0.2092, 0.1006], ["N", "2i", 0.3639, 0.699, 0.2077], ["N", "2i", 0.4469, 0.8013, 0.5763], ["N", "2i", 0.4922, 0.2864, 0.5608]], "relaxed_in": "r²SCAN+rVV10", "starting_structure": "a measured one from the Crystallography Open Database"}, "ground_state": {"method": "r²SCAN+rVV10", "program": "our DFT code", "energy_above_hull_meV_per_atom": 479, "magnetic_order": "none"}, "notes_on_the_results": {"notes": ["The remaining notes are on the crystal's structure and ground state.", "In our tests on crystals of molecules, so narrow a gap in r²SCAN+rVV10 was typically 25 to 40% narrower than HSE06's, which may itself be too narrow."]}, "run_times": {"this_property": ["Our DFT code, r²SCAN+rVV10 single point with Bader charges (42 atoms, 96 k-points): 31 s on 16 vCPUs (AMD EPYC)."]}}